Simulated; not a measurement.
{"formula": "RaCoP2O7", "space_group": "P-1", "property": "relaxed structure and formation energy", "method": {"name": "r²SCAN+U (U = 2.3 eV on Co)", "program": "dft", "known_error": "On oxides and halides with a U in our tests, it missed measured formation enthalpies by 0.03 eV per atom and volumes by 1% on average."}, "notes": ["DFT took every step of the relaxation. No distortion of lower symmetry was looked for, except any that an order of spins or orbitals brings, so the crystal may be unstable against one.", "The values with spin–orbit coupling rest on a further run, with no atom moved and the spins started along c. All the others leave it out.", "The hull is built from a list of measured and predicted phases of these elements, in the same method. Most of those were relaxed by a learned potential and then loosely by DFT, which in a few left the potential's cell as it was.", "The energies of the metals with a U, and of O₂, F₂ and Cl₂, each have a shift that is fitted to measured formation enthalpies.", "A label such as P1 counts that element's sites, in the structure's order.", "The formation energy is relative to bcc Ra, Co's fitted energy, black P (measured enthalpies usually start from red P or else from white P, which lies higher) and O₂'s fitted energy.", "Our list of phases has no other structure of this formula, so none was compared.", "Nearly all the compounds of Ra from which the hull is built are copies of like elements' compounds, so a missing competing phase is likelier than usual.", "Radium has no stable isotope, so this crystal is radioactive.", "Its gap is called direct or indirect in the zone of the magnetic cell, which is twice as large as the crystal's primitive cell and folds its bands.", "In our tests on oxides, the gap in r²SCAN with a U missed measured ones by 0.5 eV on average, and was about as often too wide as too narrow.", "r²SCAN+U can choose the wrong magnetic order, or give one to a crystal that really has none."], "caution": "Some of these results are doubtful; see the notes after them.", "structure": {"cell": {"a": 5.353, "b": 7.479, "c": 7.751, "alpha": 102.71, "beta": 91.71, "gamma": 93.67}, "sites": [["Ra", "2i", 0.2067, 0.275, 0.4305], ["Co", "2i", 0.2017, 0.1119, 0.8964], ["P", "2i", 0.293, 0.7671, 0.2791], ["P", "2i", 0.292, 0.6945, 0.9024], ["O", "2i", 0.0629, 0.8811, 0.2934], ["O", "2i", 0.1073, 0.8487, 0.9148], ["O", "2i", 0.217, 0.5343, 0.7545], ["O", "2i", 0.2691, 0.6288, 0.0867], ["O", "2i", 0.2923, 0.6516, 0.416], ["O", "2i", 0.4387, 0.2247, 0.1006], ["O", "2i", 0.4641, 0.1117, 0.7108]], "relaxed_in": "r²SCAN+U (U = 2.3 eV on Co)", "before_relaxation": {"source": "a guess, made by putting other elements into another crystal's structure, with its cell estimated from like compounds, by learned potentials and a fit to DFT's volumes", "space_group": "P-1", "cell": {"a": 5.339, "b": 7.464, "c": 7.632, "alpha": 102.99, "beta": 91.86, "gamma": 93.87}, "sites": [["Ra", "2i", 0.2063, 0.2802, 0.435], ["Co", "2i", 0.2043, 0.1077, 0.894], ["P", "2i", 0.2922, 0.7684, 0.2805], ["P", "2i", 0.2943, 0.6946, 0.8967], ["O", "2i", 0.0672, 0.8868, 0.2932], ["O", "2i", 0.1091, 0.8485, 0.9082], ["O", "2i", 0.2184, 0.5343, 0.746], ["O", "2i", 0.2671, 0.6303, 0.0837], ["O", "2i", 0.2853, 0.6504, 0.4172], ["O", "2i", 0.4339, 0.2263, 0.1039], ["O", "2i", 0.4594, 0.1151, 0.7061]]}}, "values": {"formation_energy_eV_per_atom": -2.62, "energy_above_hull_meV_per_atom": 0, "band_gap_eV": 3.84, "gap_is_direct": false, "least_direct_gap_eV": 3.85, "density_g_per_cm3": 5.05, "volume_Å3_per_atom": 13.72, "magnetic_order": "antiferromagnetic", "kind_of_order_is_decided_in_this_method": true, "net_moment_μB_per_formula_unit": 0.0, "formation_energy_with_spin_orbit_eV_per_atom": -2.619, "band_gap_with_spin_orbit_eV": 3.83, "dimensions_of_bonding": 3, "is_polar": false, "nearest_neighbours_Å": {"P–O": 1.49, "Co–O": 2.0, "Ra–O": 2.81}, "neighbours": {"Ra": "11 O at 2.81 to 3.47 Å [1 more O at 3.77 Å]", "Co": "5 O at 2.00 to 2.23 Å [distorted CoO₅ square pyramid]", "P1 and P2": "4 O at 1.49 to 1.62 Å", "O1": "1 P at 1.54 Å, 1 Co at 2.02 Å (P–O–Co 129°) and 2 Ra at 2.95 and 3.02 Å", "O2": "1 P at 1.56 Å, 2 Co at 2.04 and 2.23 Å and 1 Ra at 3.05 Å", "O3": "1 P at 1.49 Å and 2 Ra at 2.81 and 3.22 Å", "O4": "2 P at 1.61 and 1.62 Å (124° apart)", "O5": "1 P at 1.51 Å and 3 Ra (1 at 2.85, 1 at 2.87 and 1 at 2.99 Å)", "O6": "1 P at 1.53 Å, 1 Co at 2.00 Å (P–O–Co 129°) and 1 Ra at 2.84 Å", "O7": "1 P at 1.53 Å, 1 Co at 2.04 Å (P–O–Co 129°) and 2 Ra at 3.05 and 3.47 Å"}, "shortest_distances_of_other_pairs_Å": {"Co–Co": 3.31, "Ra–P": 3.52, "Ra–Co": 3.9}, "lowest_mixture_of_other_formulas": [{"formula": "RaCo3(P2O7)2", "space_group": "P2_1/c", "share_of_atoms": 0.667, "formation_energy_eV_per_atom": -2.379, "structure_is_by_analogy": true}, {"formula": "Ra2P2O7", "space_group": "Pnma", "share_of_atoms": 0.333, "formation_energy_eV_per_atom": -3.057, "structure_is_by_analogy": true}], "energy_above_that_mixture_meV_per_atom": -15}, "notes_on_the_results": {"notes": ["Through its 11 O, Ra shares a face with 1 Ra, edges with 3 Ra, 3 Co and 4 P, and corners with 2 Ra, 1 Co and 3 P. Through its 5 O, Co shares edges with 3 Ra and 1 Co, and corners with 1 Ra and 5 P. Through its 4 O, P1 shares edges with 3 Ra, and corners with 1 Ra, 2 Co and 1 P (P–O–P 124°). Through its 4 O, P2 shares an edge with 1 Ra, and corners with 2 Ra, 3 Co and 1 P (P–O–P 124°).", "The relaxed crystal is itself among the listed phases, one built by analogy with a form of BaCoP₂O₇.", "Occupations of the d shells' natural orbitals, out of 1 for each spin, with U = 2.3 eV on Co: Co, majority 1.00 × 3, 0.99 × 2 and minority 1.00, 0.99, 0.11, 0.07, 0.05.", "The electrons with a U may settle in several states, and this is the lowest that a search found in this cell."]}, "run_times": {"relaxation_and_ground_state": ["r²SCAN+U single point, 28 runs (spin-polarised): from 7 s (22 atoms, 24 k-points, light settings) to 7.5 min (44 atoms, 72 k-points) on 16 vCPUs, summing to 27 min.", "r²SCAN+U single point (22 atoms, 24 k-points, light settings): 60 s on 4 vCPUs (Intel Xeon).", "r²SCAN+U search for the lowest filling of the orbitals (22 atoms, 12 k-points, spin-polarised, light settings): 2.7 min on 4 vCPUs (Intel Xeon).", "r²SCAN+U search for the lowest filling of the orbitals (44 atoms, 8 k-points, spin-polarised, light settings): 14 s on 16 vCPUs (AMD EPYC).", "r²SCAN+U relaxation (22 atoms, 36 k-points, spin-polarised, 10 steps): 4.9 min on 16 vCPUs (Intel Xeon).", "r²SCAN+U single point with band energies, 3 runs (44 atoms, spin-polarised): from 48 s (12 k-points, bands at 13 k-points) to 15 min (72 k-points, bands at 76 k-points) on 16 vCPUs, summing to 18 min.", "r²SCAN+U+SOC single point with band energies (44 atoms, 12 k-points, bands at 13 k-points): 12 min on 16 vCPUs (Intel Xeon).", "Together these used 17 vCPU-hours."]}}